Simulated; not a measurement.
{"formula": "LaMg2Si2", "space_group": "I4/mmm", "property": "relaxed structure and formation energy", "method": {"name": "r²SCAN", "program": "dft", "known_error": "On alloys and other crystals with few anions or none in our tests, it missed measured formation enthalpies by 0.05 eV per atom and volumes by 1.5% on average. Its competing phases and elements may have used any of our builds. Put on one zero, their energies agreed within 0.13 meV per atom in nine of ten, but about one magnetic run in fifty ended in another state."}, "notes": ["A learned potential took the relaxation's first steps, and DFT finished it. No distortion of lower symmetry was looked for, except any that an order of spins or orbitals brings, so the crystal may be unstable against one.", "The hull is built from a list of measured and predicted phases of these elements, in the same method. Most of those were relaxed by a learned potential and then loosely by DFT, which in a few left the potential's cell as it was.", "The states at the Fermi level are averaged over about 0.1 eV.", "The formation energy is relative to double hcp La, hcp Mg and diamond Si."], "structure": {"cell": {"a": 4.341, "c": 11.466}, "sites": [["La", "2a", 0, 0, 0], ["Mg", "4d", 0, 0.5, 0.25], ["Si", "4e", 0, 0, 0.3947]], "relaxed_in": "r²SCAN", "before_relaxation": {"source": "a calculated one from the Alexandria database", "space_group": "I4/mmm", "cell": {"a": 4.332, "c": 11.517}, "sites": [["La", "2a", 0, 0, 0], ["Mg", "4d", 0, 0.5, 0.25], ["Si", "4e", 0, 0, 0.3955]]}}, "values": {"formation_energy_eV_per_atom": -0.506, "energy_above_hull_meV_per_atom": 21, "cohesive_energy_eV_per_atom": 3.84, "band_gap_eV": 0.0, "states_at_fermi_level_per_eV_per_atom": 0.42, "unenhanced_sommerfeld_coefficient_mJ_per_K2_per_mol_of_atoms": 1.0, "density_g_per_cm3": 3.74, "volume_Å3_per_atom": 21.61, "magnetic_order": "none", "dimensions_of_bonding": 3, "is_polar": false, "nearest_neighbours_Å": {"Si–Si": 2.42, "Mg–Si": 2.73, "La–Si": 3.3}, "neighbours": {"La": "8 Si at 3.30 Å and 8 Mg at 3.60 Å", "Mg": "4 Si at 2.73 Å, 4 Mg at 3.07 Å and 4 La at 3.60 Å", "Si": "1 Si at 2.42 Å, 4 Mg at 2.73 Å and 4 La at 3.30 Å"}, "lowest_mixture_of_other_formulas": [{"formula": "LaMgSi2", "space_group": "I4_1/amd", "share_of_atoms": 0.8, "formation_energy_eV_per_atom": -0.626, "structure_is_from": "the Materials Project"}, {"formula": "Mg", "share_of_atoms": 0.2}], "energy_above_that_mixture_meV_per_atom": -5}, "notes_on_the_results": {"notes": ["The crystal lies 21 meV per atom above another structure of this formula, one from the Materials Project in space group P4/mmm. That structure has a formation energy of −0.527 eV per atom and 21.7 Å³ per atom, and is listed with 5 atoms in its primitive cell. On its own mesh of k-points, that structure's gap is zero in r²SCAN.", "No lower state came from starting with parallel or opposed spins."]}, "run_times": {"relaxation_and_ground_state": ["The learned potential PET-MAD, first guess at the structure, which DFT may not use (5 atoms): 16 s on 4 vCPUs (AMD EPYC).", "r²SCAN single point, 7 runs: from 5 s (5 atoms, 288 k-points, light settings) to 13 s (10 atoms, 144 k-points, spin-polarised, light settings) on 4 vCPUs (AMD EPYC), summing to 60 s.", "r²SCAN single point (10 atoms, 144 k-points, spin-polarised, light settings): 7 s on 16 vCPUs (AMD EPYC).", "r²SCAN relaxation (5 atoms, 400 k-points, 5 steps): 13 s on 4 vCPUs (AMD EPYC).", "r²SCAN single point with band energies (5 atoms, 400 k-points, bands at 184 k-points): 12 s on 4 vCPUs (AMD EPYC).", "Together these used 8.6 vCPU-minutes."]}}